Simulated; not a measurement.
{"formula": "P4N4Cl8", "space_group": "P4_2/n", "property": "Bader charges", "method": {"name": "r²SCAN+rVV10, with Bader's analysis of the density", "program": "our DFT code", "known_error": "In our tests on over 100 crystals, our DFT code's and VASP's mean charges of an element differed by 0.01 e in the median, and by about 0.3 e at most, in perchlorates, where our DFT code's match a calculation with all the electrons."}, "notes": ["A Bader charge is not an oxidation state: in a salt it's usually smaller, and in an alloy it also counts how the atoms share the space.", "Our own script averages the atoms' charges, and gives any maximum of the density on a bond between two like atoms of a non-metal or metalloid to those atoms.", "The remaining notes are on the crystal's structure and ground state.", "A real form can lie above another if it is made at high pressure or temperature. DFT can also misrank two forms, as r²SCAN puts rutile above anatase, and hcp Co above bcc.", "In a crystal of molecules, the gap in r²SCAN+rVV10 was typically 35 to 45% narrower than by G₀W₀ in our tests."], "values": {"mean_charges_e": {"P": 3.37, "N": -2.14, "Cl": -0.61}, "mean_basin_volumes_Å3": {"P": 4.5, "N": 18.4, "Cl": 30.3}}, "structure": {"origin_choice": 2, "cell": {"a": 10.693, "c": 5.844}, "sites": [["P", "8g", 0.0729, 0.2038, 0.1877], ["N", "8g", 0.1111, 0.3455, 0.1658], ["Cl", "8g", 0.05, 0.1428, 0.8658], ["Cl", "8g", 0.0997, 0.8079, 0.6792]], "relaxed_in": "r²SCAN+rVV10", "starting_structure": "a measured one from the Crystallography Open Database"}, "ground_state": {"method": "r²SCAN+rVV10", "program": "our DFT code", "energy_above_hull_meV_per_atom": 6, "magnetic_order": "none"}, "notes_on_the_results": {"notes": ["The remaining notes are on the crystal's structure and ground state.", "The crystal lies 6 meV per atom above another structure of this formula, one from our own calculations in space group P4_1, whose strongest bonds, judged by their lengths, form chains."]}, "run_times": {"this_property": ["Our DFT code, r²SCAN+rVV10 single point with Bader charges (32 atoms, 72 k-points): 25 s on 16 vCPUs (Intel Xeon)."]}}